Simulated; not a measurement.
{"formula": "Ta3NbGa2B2", "space_group": "P3m1", "property": "orbital make-up of the electronic states", "method": {"name": "r²SCAN, with Löwdin's projections of the states", "program": "our DFT code", "known_error": "In our tests on 61 crystals, our DFT code and VASP agreed within 0.05 eV on a centre and 1 point on a share nine times in ten, but another choice of orbitals often changes a share by 10 to 60% of itself, and typically moves a centre by 0.1 eV, or by 0.3 for an early metal's d and 0.7 for a metal's p."}, "notes": ["Our DFT code projects the states on free atoms' orbitals, made orthogonal by Löwdin's method, and our own script averages over energy, so counts and shares are approximate.", "A shell's centre is the mean energy of the middle 80% of its filled states, over all its element's atoms, and its marks are the means around their 10% and 90% points. Its count includes its share of the bonds, so a formally empty shell has one too.", "Energies are from the Fermi level, and states are counted down to −17 eV. A shell may have gaps between its marks, so its centre is a mean and needn't be a level. Weight in a distant band can pull a mark far out, and the centre too.", "Densities of states are of both spins, and are converged to about 5%, except beside narrow peaks and in dips. Those at the Fermi level are averaged over about 0.1 eV, so beside a steep edge they take in its tail.", "The rest of the states lies in shells that aren't named, such as most elements' outer s, or in no orbital, as between the atoms. Most metals' empty p shells aren't projected on, so their neighbours' counts and shares take in part of that weight.", "These states are calculated without spin–orbit coupling, which would split Ta 5d."], "structure": {"cell": {"a": 3.189, "c": 13.546}, "sites": [["Ta", "1a", 0, 0, 0], ["Ta", "1a", 0, 0, 0.3144], ["Ta", "1b", "1/3", "2/3", 0.4985], ["Nb", "1b", "1/3", "2/3", 0.8145], ["Ga", "1a", 0, 0, 0.6565], ["Ga", "1b", "1/3", "2/3", 0.1572], ["B", "1c", "2/3", "1/3", 0.4065], ["B", "1c", "2/3", "1/3", 0.9075]], "relaxed_in": "r²SCAN", "starting_structure": "a calculated one from the Open Quantum Materials Database"}, "values": {"filled_shells": {"Ta 5d": {"electrons_per_atom": 3.9, "centre_eV": -2.81, "lower_mark_eV": -6.6, "upper_mark_eV": -0.8}, "Nb 4d": {"electrons_per_atom": 4.1, "centre_eV": -2.61, "lower_mark_eV": -6.3, "upper_mark_eV": -0.8}, "Ga 4s": {"electrons_per_atom": 1.2, "centre_eV": -6.24, "lower_mark_eV": -8.8, "upper_mark_eV": -3.0}, "Ga 4p": {"electrons_per_atom": 2.2, "centre_eV": -2.8, "lower_mark_eV": -7.3, "upper_mark_eV": -1.1}, "B 2p": {"electrons_per_atom": 2.5, "centre_eV": -3.24, "lower_mark_eV": -5.5, "upper_mark_eV": -1.7}}, "states_at_the_fermi_level_per_eV_per_atom": 0.22, "mean_states_per_eV_per_atom_in_ranges_from_the_fermi_level": {"−1.5 to 0 eV": 0.46, "−0.3 to 0 eV": 0.22, "0 to 0.3 eV": 0.22, "0 to 1.5 eV": 0.36}, "shares_at_the_fermi_level_percent": {"Ta 5d": 60, "Nb 4d": 22, "Ga 4p": 13, "B 2p": 3, "Ga 4s": 1, "the rest": 3}, "states_at_the_fermi_level_per_eV_per_atom_of_its_element": {"Ta 5d": 0.34, "Nb 4d": 0.38, "Ga 4s": 0.006, "Ga 4p": 0.11, "B 2p": 0.022}}, "ground_state": {"method": "r²SCAN", "program": "our DFT code", "energy_above_hull_meV_per_atom": 102, "magnetic_order": "none"}, "notes_on_the_results": {"notes": ["Within 1.5 eV of the Fermi level the density of states, per eV and atom and averaged over about 0.1 eV, is highest (0.88) at −1.45 eV. Within 1.5 eV of the Fermi level it is lowest (0.21) at +0.10 eV."]}, "run_times": {"this_property": ["Our DFT code, r²SCAN single point with density of states (8 atoms, 507 k-points, 2,880-point k-mesh for the density of states): 19 s on 16 vCPUs (AMD EPYC)."]}}